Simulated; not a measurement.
{"formula": "Sr2Pd2Sn", "space_group": "C2/c", "property": "optical response and colour of a metal", "method": {"name": "r²SCAN", "program": "dft", "known_error": "In our tests on 21 metals, its reflectance near 633 nm missed the measured one by 4 percentage points in the median, but by 19 to 28 in copper, TiN and AuAl₂, and in an earlier test by 38 in VN."}, "notes": ["The spectrum is that of independent particles, without local fields or spin–orbit coupling. The free electrons' damping isn't calculated, but taken as 0.1 eV. The transitions between bands are smeared by 0.1 eV, and their lifetimes, which would smooth peaks and dips, are left out.", "A reflectance is a flat surface's at normal incidence, and the colour is that of its mirror reflection in daylight. They and ε are means over polarisations. The film is free-standing and has that mean ε, and the sunlight is AM1.5G. The sphere is far smaller than the wavelength, and a value for a range is a mean over photon energy.", "The lowest plasmon is taken as the first energy at which ε₁ rises through zero with an ε₂ under 2, or under 5 if that zero is sharp. The strongest peak of energy loss can lie far higher. Over 8 eV ε₁ often grazes zero, so the plasmon can be many eV wide, and another zero could have counted. Its energy hasn't been tested against measurement."], "values": {"unscreened_plasma_energy_of_free_electrons_eV": 2.82, "least_unscreened_plasma_energy_over_polarisations_eV": 2.28, "polarisation_of_plasmon_and_onset": "in the direction in which the crystal conducts best", "lowest_plasmon_eV": 10.76, "interband_onset_eV": null, "reflectance_percent": {"450 nm": 45, "550 nm": 54, "633 nm": 57, "650 nm": 56}, "permittivity_at_633_nm": {"ε1": -3.3, "ε2": 14}, "interband_ε2": {"0.5 eV": 53, "0.75 eV": 27, "1 eV": 21, "1.25 eV": 24, "1.5 eV": 18, "2 eV": 14, "3 eV": 7.2, "5 eV": 4.7}, "plasmonic_quality_−ε1/ε2_at_633_nm": 0.24, "colour_CIELAB": {"L*": 79, "a*": -1, "b*": 9, "C*": 9}, "sunlight_absorbed_by_an_opaque_piece_percent": 45, "daylight_through_a_10_nm_film_percent": 37, "width_of_hyperbolic_range_eV": 0.0, "absorption_of_a_small_sphere_in_water_um2_per_um3": {"400 to 700 nm": 28, "700 to 1350 nm": 6.1}, "mean_interband_ε2_from_800_to_2500_nm": 26}, "structure": {"cell": {"a": 10.329, "b": 5.981, "c": 8.492, "beta": 103.04}, "sites": [["Sr", "8f", 0.1492, 0.141, 0.1481], ["Pd", "8f", 0.131, 0.367, 0.4983], ["Sn", "4e", 0, 0.6332, 0.25]], "relaxed_in": "r²SCAN", "starting_structure": "a calculated one from the Open Quantum Materials Database"}, "ground_state": {"method": "r²SCAN", "program": "dft", "energy_above_hull_meV_per_atom": 26, "magnetic_order": "none"}, "notes_on_the_results": {"notes": ["The free electrons' plasma energy is 2.82 eV (3.6 at 7° from c, 2.3 nearly perpendicular to the bc plane and 2.3 along b). The plasmon is given for light polarised in the direction in which the crystal conducts best. That polarisation's ε₁ first rises through zero at 3.46 eV, but with an ε₂ of 4.0 that is too damped to count as a plasmon. With such a loss a zero counts only if its width is under a fifth of its energy, and this one's width is 1.67 eV. The lowest zero that is sharp, or has little loss, is the plasmon at 10.76 eV.", "Up to 8 eV, the mean ε₂ of the transitions between bands has a local peak of 7.9 at 4.4 eV. For light polarised in the direction in which the crystal conducts best, the ε₂ of the transitions between bands is already over 1 at 0.3 eV, the lowest energy that is looked at, so no onset is given. A clear window, in which it stays under 1 just above the plasmon, is looked for only where the plasmon lies under 5 eV.", "At 633 nm, by axis, ε is −12 + 10i at 14° from c, −0.02 + 14i at 27° from a and 1.5 + 18i along b. Depending on the polarisation, the reflectance runs from 48 to 71%, a contrast of 22 points by the unrounded values.", "The absorption of a small sphere of it in water has no strong, clear peak between 0.5 and 5 eV, but rises to 91 μm² per μm³ by 5 eV. The sphere's plasmon needs ε₁ near −3.5 and a small ε₂.", "From 2.92 eV to 4.25 eV, ε₁ is negative for one polarisation and positive for another, and that is the widest of several such stretches. But to count as hyperbolic it has to be larger in size than ε₂ in both, and no such range is 0.05 eV wide. Within that stretch it comes nearest at 3.65 eV, where ε is −1.6 + 4.9i at 3° from a and 1.4 + 4.1i nearly perpendicular to the ab plane.", "The remaining notes are on the crystal's structure and ground state.", "The crystal lies 26 meV per atom above another structure of this formula, one from our own calculations in space group Fdd2."]}, "run_times": {"this_property": ["r²SCAN single point with independent-particle optics (10 atoms, 240 k-points, 182 bands, k·p interpolation between the k-points): 58 s on 16 vCPUs (AMD EPYC)."]}}